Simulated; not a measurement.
{"formula": "Zn7Al5", "space_group": "C2/m", "property": "electric field gradients and quadrupole couplings", "method": {"name": "r²SCAN", "program": "dft", "known_error": "In our tests on 74 crystals, 83 quadrupole couplings of various elements lay typically 10% from the measured ones, and within 25% four times in five, though small ones can be far off."}, "notes": ["The gradients are for atoms at rest. Vzz is the tensor's principal value of largest size. A coupling is the size of eQVzz/h, for the isotope's tabulated quadrupole moment Q (Stone, IAEA, INDC(NDS)-0833, 2021). A site's number counts its element's sites in the structure's order."], "caution": "Some of these results are doubtful; see the notes after them.", "structure": {"cell": {"a": 12.101, "b": 2.731, "c": 11.61, "beta": 92.73}, "sites": [["Zn", "2a", 0, 0, 0], ["Zn", "4i", 0.1825, 0, 0.5851], ["Zn", "4i", 0.3607, 0, 0.8553], ["Zn", "4i", 0.4459, 0, 0.2696], ["Al", "2d", 0, 0.5, 0.5], ["Al", "4i", 0.1354, 0, 0.3438], ["Al", "4i", 0.3196, 0, 0.084]], "relaxed_in": "r²SCAN", "starting_structure": "a calculated one from the Alexandria database"}, "values": {"sites": {"Zn1": {"Vzz_1e21_V_per_m2": 3.65, "asymmetry": 0.67, "isotope": "67Zn", "quadrupole_coupling_size_MHz": 10.8, "highest_NQR_line_MHz": 3.01}, "Zn2": {"Vzz_1e21_V_per_m2": 2.89, "asymmetry": 0.68, "isotope": "67Zn", "quadrupole_coupling_size_MHz": 8.53, "highest_NQR_line_MHz": 2.38}, "Zn3": {"Vzz_1e21_V_per_m2": 1.33, "asymmetry": 0.01, "isotope": "67Zn", "quadrupole_coupling_size_MHz": 3.92, "highest_NQR_line_MHz": 1.17}, "Zn4": {"Vzz_1e21_V_per_m2": -2.29, "asymmetry": 0.4, "isotope": "67Zn", "quadrupole_coupling_size_MHz": 6.75, "highest_NQR_line_MHz": 1.97}, "Al1": {"Vzz_1e21_V_per_m2": 0.4, "asymmetry": 0.63, "Vzz_axis": "towards a neighbouring Zn", "isotope": "27Al", "quadrupole_coupling_size_MHz": 1.43, "highest_NQR_line_MHz": 0.401}, "Al2": {"Vzz_1e21_V_per_m2": 0.55, "asymmetry": 0.81, "Vzz_axis": "at 40° to its shortest bond (to Zn)", "isotope": "27Al", "quadrupole_coupling_size_MHz": 1.94, "highest_NQR_line_MHz": 0.529}, "Al3": {"Vzz_1e21_V_per_m2": 0.84, "asymmetry": 0.3, "Vzz_axis": "at 68° to its shortest bond (to Zn)", "isotope": "27Al", "quadrupole_coupling_size_MHz": 2.99, "highest_NQR_line_MHz": 0.88}}}, "ground_state": {"method": "r²SCAN", "program": "dft", "energy_above_hull_meV_per_atom": 101, "magnetic_order": "none"}, "notes_on_the_results": {"notes": ["At Al1, a coarser mesh of k-points changes the gradient by 5%.", "By Löwdin's projections, Al1's p orbital along the axis of Vzz holds 0.96 electrons, and the two across it 0.82 each on average; Al2's p orbital along the axis of Vzz holds 0.90 electrons, and the two across it 0.98 each on average; Al3's p orbital along the axis of Vzz holds 0.97 electrons, and the two across it 0.87 each on average. These counts move charge from anions to cations, so they compare only between sites with like neighbours, and to about 0.03 electron. In our tests an imbalance of under 0.2 electron followed the gradient poorly.", "At Zn1, Zn2, Zn3 and Zn4, a coarser mesh of k-points may change the gradient by up to a quarter, or by 0.04 × 10²¹ V/m² where it is small.", "Where the asymmetry is near 1, Vzz's sign and axis say little."]}, "run_times": {"this_property": ["r²SCAN single point with electric field gradients, 2 runs (12 atoms): 8 s (480 k-points) and 15 s (1,080 k-points) on 16 vCPUs (AMD EPYC).", "r²SCAN single point (12 atoms, 480 k-points): 17 s on 16 vCPUs (Intel Xeon).", "Together these used 11 vCPU-minutes."]}}